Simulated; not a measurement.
{"formula": "MgCoMn3O8", "space_group": "R-3m", "property": "magnetic ordering temperature, exchange couplings and magnons", "method": {"name": "r²SCAN+U (U = 2.3 eV on Co and 1.7 eV on Mn) fit to collinear orders' energies, with a classical Monte Carlo", "program": "The DFT code and UppASD 6.0.2", "known_error": "On oxides and fluorides with a U it was mostly too low, and came within a quarter of the measured ordering temperature for 7 of 9 in our first test but only 1 of 11 in a second, where it gave 0.1 to 2 times the measured one, and it was far too high for a ferromagnetic iodide."}, "notes": ["The couplings are from the energies of collinear orders, with the relaxed crystal held. 22 runs were made, in cells of up to 26 atoms. The k-meshes have 32 to 64 points.", "In a ferrimagnet the Curie–Weiss temperature describes only the susceptibility far above the transition, and says little about the transition itself.", "The Curie–Weiss temperature is much rougher than an ordering temperature, and can have the wrong sign where couplings compete.", "A coupling's neighbours are the number of such pairs that an atom of its first site has, on average.", "With the same couplings, quantum spins S would have mean-field and Curie–Weiss temperatures (S + 1)/S times as large as these classical ones.", "With a U the couplings and magnons may still be too strong. Classical spins order too low, which can hide that in the temperature.", "The remaining notes are on the crystal's structure and ground state.", "In our tests on oxides, the gap in r²SCAN with a U missed measured ones by 0.5 eV on average, and was about as often too wide as too narrow.", "r²SCAN+U can choose the wrong magnetic order, or give one to a crystal that really has none."], "caution": "Some of these results are doubtful; see the notes after them.", "structure": {"cell": {"a": 5.789, "c": 14.727}, "sites": [["Mg", "3a", 0, 0, 0], ["Co", "3b", 0, 0, 0.5], ["Mn", "9e", 0.5, 0, 0], ["O", "6c", 0, 0, 0.2674], ["O", "18h", 0.1544, 0.8456, 0.5982]], "relaxed_in": "r²SCAN+U (U = 2.3 eV on Co and 1.7 eV on Mn)", "starting_structure": "a calculated one from the Materials Project"}, "values": {"curie_temperature_K": 77, "mean_field_temperature_K": 151, "curie_weiss_temperature_K": 52, "model_keeps_the_order": true, "magnon_bandwidth_meV": 48, "spin_wave_stiffness_meV_Å2": 38, "exchange_stiffness_pJ_per_m": 0.63, "mean_spins_with_what_they_induce_μB": {"Co": 3.0, "Mn": 3.0}, "chief_couplings": [{"pair": "Mn–Mn", "distance_Å": 2.89, "neighbours": 4, "spins": "parallel", "J_meV": 10.2}, {"pair": "Mn–Mn", "distance_Å": 5.01, "neighbours": 4, "spins": "parallel", "J_meV": 0.33}, {"pair": "Mn–Mn", "distance_Å": 5.19, "neighbours": 4, "spins": "parallel", "J_meV": 0.2}, {"pair": "Mn–Mn", "distance_Å": 5.79, "neighbours": 4, "spins": "parallel", "J_meV": -1.6}, {"pair": "Mn–Mn", "distance_Å": 5.94, "neighbours": 2, "spins": "parallel", "J_meV": -0.7}, {"pair": "Co–Mn", "distance_Å": 2.97, "neighbours": 6, "spins": "opposed", "J_meV": -3.5}, {"pair": "Co–Mn", "distance_Å": 5.06, "neighbours": 12, "spins": "opposed", "J_meV": -0.31}, {"pair": "Co–Mn", "distance_Å": 6.51, "neighbours": 12, "spins": "opposed", "J_meV": 0.11}, {"pair": "Co–Co", "distance_Å": 5.79, "neighbours": 6, "spins": "parallel", "J_meV": -0.4}, {"pair": "Co–Co", "distance_Å": 5.94, "neighbours": 6, "spins": "parallel", "J_meV": -0.3}]}, "ground_state": {"method": "r²SCAN+U", "program": "dft", "energy_above_hull_meV_per_atom": 51, "magnetic_order": "ferrimagnetic"}, "notes_on_the_results": {"notes": ["They are fitted to E = −Σ J e·e over pairs of unit vectors, so a positive J favours parallel spins. There are 13 couplings, out to 6.6 Å, which take in those of longer bonds. Of the couplings, 3 are too small to tell from none, and taken as none. The fit misses the energies by 0.17 meV per spin, where those energies span 29 meV per spin. With only 7 of the couplings it misses by 0.45, so the others may be standing in for something else, and the results are rough.", "All of one atom's couplings add up to: Co +19.0, Mn +42.5 meV. In such a sum each counts as positive where it favours this order. In the model, parallel spins lie 12 meV per spin above this order, with the structure held.", "In the model this order is stable against every small turn, so no spiral, canting or other order lies lower.", "The magnons are from linear spin-wave theory without anisotropy. Their stiffness is the geometric mean of three principal values that run from 32 to 41 meV Å².", "The remaining notes are on the crystal's structure and ground state.", "The crystal's relaxation began in space group C2/m with 13 atoms in the primitive cell, and ended within 0.03 Å of the higher symmetry of space group R-3m."]}, "run_times": {"this_property": ["r²SCAN+U single point, 8 runs (spin-polarised): from 15 s to 39 s (both of those: 13 atoms, 4×4×4 k-mesh) on 4 vCPUs (AMD EPYC), summing to 3.7 min.", "r²SCAN+U single point, 14 runs (26 atoms, spin-polarised): from 15 s to 79 s (both of those: 36 k-points) on 16 vCPUs, summing to 5.8 min.", "UppASD, classical Heisenberg Monte Carlo temperature scan with the model's ground state and spin waves (4 spins and 63 couplings per cell, supercells of some thousands of spins): 36 s on 16 vCPUs (AMD EPYC).", "Together these used 1.9 vCPU-hours."]}}